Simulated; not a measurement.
{"formula": "MgMoPd6", "space_group": "P4/mmm", "property": "Bader charges", "method": {"name": "r²SCAN, with Bader's analysis of the density", "program": "our DFT code", "known_error": "In our tests on over 100 crystals, our DFT code's and VASP's mean charges of an element differed by 0.01 e in the median, and by about 0.3 e at most, in perchlorates, where our DFT code's match a calculation with all the electrons."}, "notes": ["Sites are numbered by element in the order of the structure's list, and are given only where an element's atoms differ by 0.05 e or more.", "A Bader charge is not an oxidation state: in a salt it's usually smaller, and in an alloy it also counts how the atoms share the space.", "Our own script averages the atoms' charges, and gives any maximum of the density on a bond between two like atoms of a non-metal or metalloid to those atoms.", "Electrons between the atoms, as in an electride, count as an atom's unless the density has a maximum there."], "caution": "The crystal's structure or ground state is in some doubt; see the notes after the results.", "structure": {"cell": {"a": 3.909, "c": 7.854}, "sites": [["Mg", "1a", 0, 0, 0], ["Mo", "1b", 0, 0, 0.5], ["Pd", "1c", 0.5, 0.5, 0], ["Pd", "1d", 0.5, 0.5, 0.5], ["Pd", "4i", 0, 0.5, 0.2587]], "relaxed_in": "r²SCAN", "starting_structure": "a calculated one from the Alexandria database"}, "values": {"mean_charges_e": {"Mg": 1.6, "Mo": 1.08, "Pd": -0.45}, "charges_of_unlike_sites_e": {"Pd1": -0.63, "Pd2": -0.3, "Pd3": -0.44}, "mean_basin_volumes_Å3": {"Mg": 5.5, "Mo": 13.3, "Pd": 16.9}}, "ground_state": {"method": "r²SCAN", "program": "our DFT code", "energy_above_hull_meV_per_atom": 5, "magnetic_order": "antiferromagnetic", "kind_of_order_is_decided_in_this_method": false}, "notes_on_the_results": {"notes": ["The remaining notes are on the crystal's structure and ground state.", "The crystal lies 5 meV per atom above another structure of this formula, one built by analogy with a form of MgPd₆Sb, in space group P4/mmm too but with its atoms arranged differently.", "The magnetic order is undecided, since the lowest states are too close to rank with confidence. DFT often gives a metal weak moments that the real one lacks, so this one's may not be real."]}, "run_times": {"this_property": ["Our DFT code, r²SCAN single point with Bader charges (16 atoms, 392 k-points, spin-polarised): 51 s on 16 vCPUs (AMD EPYC)."]}}